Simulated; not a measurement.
{"formula": "Ba3NpO6", "space_group": "C2/m", "property": "band gap", "method": {"name": "HSE06, without phonons or spin–orbit coupling", "program": "dft", "known_error": "We have no test on such magnets, and in our tests on four magnetic dioxides of actinides HSE06 missed the measured gap by 0.3 eV on average."}, "notes": ["Whether the gap is direct is judged in the zone of the magnetic cell, which is twice as large as the crystal's primitive cell and folds its bands.", "Spin–orbit coupling, which is left out, splits a partly filled f shell, and may change this gap markedly.", "The remaining notes are on the crystal's structure and ground state.", "A partly filled 5f shell has several states in r²SCAN, and a calculation can end in one that is up to 0.1 eV per atom above the lowest, with another gap and another ranking of the magnetic orders.", "The ground state's moments on neptunium are the spins alone, without the orbital moments that spin–orbit coupling brings. The real moments on neptunium, and their order, may be quite different, or they may vanish.", "r²SCAN puts the filled 5f levels of neptunium too high and the empty ones too low, so the real gap may be much wider than r²SCAN's, as it was by 1.5 to 2 eV in our tests of three dioxides.", "r²SCAN can choose the wrong magnetic order, or give one to a crystal that really has none."], "caution": "The crystal's structure or ground state is in some doubt; see the notes after the results.", "values": {"band_gap_eV": 4.1, "gap_type": "indirect", "least_direct_gap_eV": 4.16, "band_gap_with_spin_orbit_eV": null}, "structure": {"cell": {"a": 10.884, "b": 6.303, "c": 6.45, "beta": 123.9}, "sites": [["Ba", "2a", 0, 0, 0], ["Ba", "4i", 0.2457, 0, 0.7265], ["Np", "2d", 0, 0.5, 0.5], ["O", "4i", 0.2885, 0, 0.177], ["O", "8j", 0.067, 0.2709, 0.3514]], "relaxed_in": "r²SCAN", "starting_structure": "a calculated one from the Alexandria database"}, "ground_state": {"method": "r²SCAN", "program": "dft", "energy_above_hull_meV_per_atom": 10, "band_gap_eV": 2.27, "band_gap_with_spin_orbit_eV": 1.92, "magnetic_order": "antiferromagnetic", "kind_of_order_is_decided_in_this_method": false}, "notes_on_the_results": {"notes": ["HSE06 with spin–orbit coupling isn't set up here for magnets. The change that the coupling makes in r²SCAN would leave a gap of 3.76 eV, but what it does to this partly filled shell there needn't hold in HSE06.", "The remaining notes are on the crystal's structure and ground state.", "The crystal lies 10 meV per atom above another structure of this formula, one from our own calculations in space group P2_1/c.", "The magnetic order is undecided, since the lowest states are too close to rank with confidence."]}, "run_times": {"this_property": ["HSE06 single point with band energies, 2 runs (20 atoms, 24 k-points, bands at 4 k-points, spin-polarised): 5.0 to 12 min each on 16 vCPUs (AMD EPYC).", "PBEsol+U single point, 2 runs (20 atoms, 12 k-points, spin-polarised): 9 to 14 s each on 4 vCPUs.", "PBEsol+U search for the lowest filling of the orbitals (20 atoms, 12 k-points, spin-polarised, light settings): 22 s on 4 vCPUs (AMD EPYC 9R45).", "Together these used 4.5 vCPU-hours."]}}